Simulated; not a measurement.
{"formula": "Sc2PtCu2AuAl2", "space_group": "P-4m2", "property": "Mössbauer parameters", "of": {"nucleus": "197Au"}, "method": {"name": "r²SCAN", "program": "dft", "known_error": "Those of linear gold(I) were 11 to 38% too small, and those of square-planar gold(III) up to 1.9 mm/s off, most of all where the measured one is near zero."}, "notes": ["Spin–orbit coupling is left out, which can move the gradients at and beside Pt and Au. In our tests it moved some heavy elements' by next to nothing, and Bi's in Bi₂Se₃ by over half.", "The line was fitted to shifts from −1.47 to +2.45 mm/s, so one outside that range may be further off."], "structure": {"cell": {"a": 4.461, "c": 6.333}, "sites": [["Sc", "2g", 0, 0.5, 0.2462], ["Pt", "1a", 0, 0, 0], ["Cu", "1b", 0.5, 0.5, 0], ["Cu", "1d", 0, 0, 0.5], ["Au", "1c", 0.5, 0.5, 0.5], ["Al", "2g", 0, 0.5, 0.7579]], "relaxed_in": "r²SCAN", "starting_structure": "a calculated one from the Open Quantum Materials Database"}, "values": {"sites": {"Au": {"isomer_shift_mm_per_s": null, "quadrupole_splitting_mm_per_s": -0.16, "Vzz_1e21_V_per_m2": -1.5, "asymmetry": 0, "Vzz_axis": "along c"}}}, "ground_state": {"method": "r²SCAN", "program": "dft", "energy_above_hull_meV_per_atom": 70, "magnetic_order": "none"}, "notes_on_the_results": {"notes": ["The parameters are for atoms at rest. Velocities are for the γ ray of 77.3 keV. The splitting has the sign of eQVzz, for the ground level's tabulated quadrupole moment Q of +547 mb (Stone, IAEA, INDC(NDS)-0833, 2021).", "At Au the isomer shift comes out as +5.23 mm/s.", "At Au, a coarser mesh of k-points changes the quadrupole splitting by 0.01 mm/s.", "By Löwdin's projections in the DFT code, Au's d orbitals hold 9.55 electrons, and dxy + dx²−y² − (dxz + dyz)/2 − dz² is 0.00, with z along the axis of Vzz. These counts move charge from anions to cations, so they compare only between sites with like neighbours, and to about 0.03 electron. A positive imbalance makes Vzz more positive, but uneven p orbitals, which aren't counted, often outweigh it.", "The isomer shift is against a source in Pt, from the density at the nucleus by a straight line that is fitted to the measured shifts of 12 sites. It misses those by nearly a fifth of their range, so the shift isn't given as a value."]}, "run_times": {"this_property": ["r²SCAN single point with electric field gradients (8 atoms, 2,916 k-points): 88 s on 4 vCPUs (Intel Xeon).", "r²SCAN single point with electric field gradients on a coarser k-mesh as a check (8 atoms, 1,372 k-points): 32 s on 4 vCPUs (Intel Xeon).", "r²SCAN single point (8 atoms, 720 k-points): 33 s on 4 vCPUs (AMD EPYC).", "Together these used 10 vCPU-minutes."]}}